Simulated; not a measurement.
{"formula": "K3AsS3", "space_group": "P2_13", "property": "electronic permittivity and Born charges", "method": {"name": "HSE06 perturbation theory, with the ions held, on the structure from r²SCAN+rVV10", "program": "dft", "known_error": "In our tests of HSE06 on 19 crystals without moments, the electronic permittivity was typically 2% from the measured one, and at worst 35% too low."}, "notes": ["The indices and the reflectance, at normal incidence, hold well below the gap and above the vibrations, and the polarisability is by Clausius and Mossotti's relation.", "Tensors have x along a and y in the plane of a and b, and a Born tensor is that of the atom at its site's listed position, with a row for each direction of the field. An element's sites are numbered in the structure's order.", "The structure's stability wasn't tested in HSE06.", "The remaining notes are on the crystal's structure and ground state.", "The gap in r²SCAN+rVV10 is typically 20 to 30% too narrow, by our tests."], "values": {"electronic_permittivity": 3.4, "refractive_index": 1.84, "principal_refractive_indices": [1.844, 1.844, 1.844], "birefringence": 0.0, "reflectance_below_the_gap": 0.088, "electronic_polarisability_Å3_per_formula_unit": 21.3, "electronic_permittivity_tensor": [[3.4, 0, 0], [0, 3.4, 0], [0, 0, 3.4]], "born_charges_e": [{"site": "K1", "mean": 1.34, "tensor": [[1.34, -0.06, 0.1], [0.1, 1.34, -0.06], [-0.06, 0.1, 1.34]]}, {"site": "K2", "mean": 1.05, "tensor": [[1.05, 0.06, 0.2], [0.2, 1.05, 0.06], [0.06, 0.2, 1.05]]}, {"site": "K3", "mean": 1.04, "tensor": [[1.04, -0.19, -0.19], [-0.19, 1.04, -0.19], [-0.19, -0.19, 1.04]]}, {"site": "As", "mean": 1.5, "tensor": [[1.5, -0.52, -0.54], [-0.54, 1.5, -0.52], [-0.52, -0.54, 1.5]]}, {"site": "S", "mean": -1.65, "tensor": [[-1.18, -0.19, 0.03], [0.05, -2.41, 0.26], [0.01, 0.62, -1.36]]}]}, "structure": {"cell": {"a": 9.294}, "sites": [["K", "4a", 0.0742, 0.0742, 0.0742], ["K", "4a", 0.3116, 0.3116, 0.3116], ["K", "4a", 0.8148, 0.8148, 0.8148], ["As", "4a", 0.5248, 0.5248, 0.5248], ["S", "12b", 0.0064, 0.2073, 0.4029]], "relaxed_in": "r²SCAN+rVV10", "starting_structure": "a calculated one from the Materials Project"}, "ground_state": {"method": "r²SCAN+rVV10", "program": "dft", "energy_above_hull_meV_per_atom": 0, "magnetic_order": "none"}, "run_times": {"this_property": ["HSE06 single point (28 atoms, 2×2×2 k-mesh): 41 s on 16 vCPUs (Intel Xeon).", "HSE06 DFPT permittivity and Born charges with their ground state (28 atoms, 2×2×2 k-mesh, further k-points of its own for the field's response): 2.6 min on 32 vCPUs (Intel Xeon).", "Together these used 95 vCPU-minutes."]}}